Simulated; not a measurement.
{"formula": "Sr2GaNbO6", "space_group": "I4/m", "property": "surface energy and band edges", "of": {"face": "(1 0 0)", "termination": "half a plane of O, with half a plane of O at 0.31 Å and Sr2GaNbO2 at 1.55 Å beneath it as cut"}, "method": {"name": "r²SCAN on a slab, with HSE06 for the band edges that are marked so", "program": "dft", "known_error": "In our tests on ten faces, ionisation energies were on average 0.4 eV off in HSE06 and 0.8 in r²SCAN, and up to 1.1 and 1.7 too low (MgO), and seven faces' affinities 0.3 and 0.4 eV off on average, and up to 0.9 and 1.2; the surface energy is untested."}, "notes": ["The band edges are the crystal's own, and leave out the face's states in the gap.", "The cut isn't flat, but goes round some atoms.", "The cut breaks 27.2 Sr–O (2.64 to 2.95 Å) and 9.1 Ga–O (1.98 Å) bonds per nm², for the two new faces together.", "The slab is bare and stoichiometric. A learned potential (PET-OMat) chose its cut and starting positions, from which r²SCAN relaxed it, with its middle held. A reconstruction may have been missed.", "The remaining notes are on the crystal's structure and ground state.", "In a wide-gap oxide of Ti, V, Nb, Ta, Mo or W, the gap in r²SCAN is typically 0 to 15% below the measured edge of absorption, by our tests."], "caution": "Some of these results are doubtful; see the notes after them.", "values": {"surface_energy_J_per_m2": 1.31, "ionisation_energy_eV": 6.88, "electron_affinity_eV": 2.97, "ionisation_energy_hse06_eV": 7.62, "electron_affinity_hse06_eV": 2.66, "gap_at_face_eV": 3.41, "filled_surface_states_above_valence_top_eV": 0.49, "tensile_surface_stress_averaged_over_directions_N_per_m": 0.3, "outer_atoms_move_out_from_slab_middle_A": {"O": -0.15}}, "structure": {"cell": {"a": 5.562, "c": 7.929}, "sites": [["Sr", "4d", 0, 0.5, 0.25], ["Ga", "2a", 0, 0, 0], ["Nb", "2b", 0, 0, 0.5], ["O", "4e", 0, 0, 0.2501], ["O", "8h", 0.2218, 0.2779, 0]], "relaxed_in": "r²SCAN", "starting_structure": "a calculated one from the Materials Cloud three-dimensional crystals database, as copied in the data set Massive Atomic Diversity", "slab": {"atoms": 60, "thickness_A": 16.7, "surface_cell": {"a": 5.56, "b": 7.93, "gamma": 90.0}}}, "ground_state": {"method": "r²SCAN", "program": "dft", "energy_above_hull_meV_per_atom": 0, "magnetic_order": "none"}, "notes_on_the_results": {"notes": ["The surface stress isn't converged with thickness: a thinner slab gives 0.1 N/m.", "Another cut of this face gives 1.38 J/m²."]}, "run_times": {"this_property": ["The learned potential PET-OMat, first guess at the structure, which DFT may not use (10 atoms): 14 s on 4 vCPUs (AMD EPYC).", "The learned potential PET-OMat, screening and relaxations of candidate slabs, 4 runs (at most 128 atoms): from 52 s (1 face) to 9.7 min (12 faces) on 16 vCPUs, summing to 14 min.", "r²SCAN relaxation in a fixed cell, 8 runs (cell with vacuum): from 12 s (30 atoms, 9 k-points, 5 steps) to 74 s (100 atoms, 6 k-points, 9 steps) on 16 vCPUs (AMD EPYC), summing to 4.1 min.", "r²SCAN single point, 10 runs: from 10 s (20 atoms, 72 k-points) to 63 s (100 atoms, 12 k-points, cell with vacuum) on 16 vCPUs (AMD EPYC), summing to 3.9 min.", "r²SCAN single point, 6 runs: from 10 s (10 atoms, 108 k-points) to 33 s (40 atoms, 6 k-points, cell with vacuum) on 4 vCPUs (AMD EPYC), summing to 2.1 min.", "r²SCAN single point with band energies, 4 runs (cell with vacuum): from 33 s (50 atoms, 16 k-points, bands at 20 k-points) to 97 s (100 atoms, 12 k-points, bands at 22 k-points) on 16 vCPUs (AMD EPYC), summing to 4.0 min.", "r²SCAN single point with band energies (10 atoms, 4×4×4 k-mesh, bands at 1 k-point): 6 s on 4 vCPUs (AMD EPYC).", "HSE06 single point with band energies (10 atoms, 4×4×4 k-mesh, bands at 4 k-points): 14 s on 16 vCPUs (AMD EPYC).", "HSE06 single point, 4 runs (cell with vacuum): from 2.3 min (30 atoms, 9 k-points) to 39 min (60 atoms, 6 k-points) on 16 vCPUs (AMD EPYC), summing to 52 min.", "Together these used 21 vCPU-hours.", "These runs were for 4 cuts of its faces together."]}}